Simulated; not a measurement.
{"formula": "Sc3CoRu2", "space_group": "P4/mmm", "property": "magnetic ground state among collinear orders", "method": {"name": "r²SCAN", "program": "dft", "known_error": "On metals of V to Ni other than oxides and halides in our tests, it told rightly whether a magnet has a net moment or is an antiferromagnet in 82 of 96, made strong magnets' net moments 14% too large on average, and gave moments to 13 of 22 that have no magnetic order. Its competing phases and elements may have used any of our builds. Put on one zero, their energies agreed within 0.13 meV per atom in nine of ten, but about one magnetic run in fifty ended in another state."}, "notes": ["The moments are spins alone, and a site's is that within a sphere whose radius is about 0.4 of its atom's shortest bond.", "A label such as Sc2 counts that element's sites, in the structure's order.", "r²SCAN puts the magnetic metals Cr, Fe and Co too low in energy beside many of their compounds, so one that has been made can seem unstable, most of all where that element is among its competing phases.", "Plain r²SCAN's moments in the antiferromagnetic metals that we tested were about right where the measured ones are large, but 1 to 2 μB too high where those are about 2 μB or less. Plain r²SCAN also gives moments, small or large, to many metals that have no magnetic order."], "caution": "Some of these results are doubtful; see the notes after them.", "values": {"magnetic_order": "antiferromagnetic", "kind_of_order_is_decided_in_this_method": true, "net_moment_μB_per_formula_unit": 0.0, "site_moments_μB": {"Sc2": [0.2, -0.2], "Co": [1.22, -1.22]}, "list_of_orders": [{"order": "the ground state's order (spins opposed in none of the Co–Co pairs at 3.19 Å, none at 4.51 Å and all at 9.46 Å)", "energy_meV_per_magnetic_atom": -18.2}, {"order": "parallel spins", "energy_meV_per_magnetic_atom": 0}, {"order": "spins opposed in half of the Co–Co pairs at 3.19 Å, all at 4.51 Å and all at 9.46 Å", "energy_meV_per_magnetic_atom": 26}, {"order": "spins opposed in half of the Co–Co pairs at 3.19 Å, all at 4.51 Å and none at 9.46 Å", "energy_meV_per_magnetic_atom": 66}, {"order": "spins opposed in all of the Co–Co pairs at 3.19 Å, none at 4.51 Å and all at 9.46 Å", "energy_meV_per_magnetic_atom": 81}]}, "structure": {"cell": {"a": 3.191, "c": 9.464}, "sites": [["Sc", "1a", 0, 0, 0], ["Sc", "2g", 0, 0, 0.3351], ["Co", "1d", 0.5, 0.5, 0.5], ["Ru", "2h", 0.5, 0.5, 0.1704]], "relaxed_in": "r²SCAN", "starting_structure": "a calculated one from the Alexandria database"}, "ground_state": {"method": "r²SCAN", "program": "dft", "energy_above_hull_meV_per_atom": 10}, "notes_on_the_results": {"notes": ["By their coarse meshes of k-points, the list's energies can be several meV off.", "Spins are parallel out to 9.03 Å, and opposed in all of the Co–Co pairs at 9.46 Å and in none at 9.57 Å. The spins form alternating (001) layers, 9.5 Å apart.", "This is the lowest state found from eight collinear starts. The list's distances and energies, per Co, are from rougher runs with fewer k-points, on the structure relaxed from parallel spins. With the two compared states relaxed and with the full k-points, this state lies 15.7 meV per Co below parallel spins. The list leaves out further states, from +93 up."]}}